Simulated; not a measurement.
{"formula": "SrZn5", "space_group": "Pnma", "property": "surface energy and work function", "of": {"face": "(0 0 1)", "termination": "Sr (out of SrZn2), with Zn at 1.27 Å, 2 Zn (out of SrZn2) at 1.41 Å, Zn at 1.77 Å, Zn at 2.05 Å, Zn at 2.72 Å, Zn at 3.01 Å and SrZn2 at 3.36 Å beneath it as cut"}, "method": {"name": "r²SCAN on a slab", "program": "dft"}, "notes": ["The cut isn't flat, but goes round some atoms.", "The cut breaks 35.5 Sr–Zn (3.28 to 3.91 Å), 14.8 Zn–Zn (2.53 to 2.58 Å) and 5.9 Sr–Sr (3.95 Å) bonds per nm², for the two new faces together.", "The slab is bare and stoichiometric. A learned potential (PET-OMat) chose its cut and starting positions, from which r²SCAN relaxed it."], "caution": "Some of these results are doubtful; see the notes after them.", "values": {"surface_energy_J_per_m2": null, "work_function_eV": null}, "structure": {"cell": {"a": 12.963, "b": 5.213, "c": 6.65}, "sites": [["Sr", "4c", 0.089, 0.25, 0.1407], ["Zn", "4c", 0.2877, 0.25, 0.8323], ["Zn", "4c", 0.2923, 0.25, 0.4495], ["Zn", "4c", 0.48, 0.25, 0.9071], ["Zn", "8d", 0.1446, -0.0002, 0.648]], "relaxed_in": "r²SCAN", "starting_structure": "a measured one from the Crystallography Open Database", "slab": {"atoms": 48, "thickness_A": 13.3, "surface_cell": {"a": 5.21, "b": 12.96, "gamma": 90.0}}}, "ground_state": {"method": "r²SCAN", "program": "dft", "energy_above_hull_meV_per_atom": 0, "magnetic_order": "none"}, "notes_on_the_results": {"notes": ["More than 3.5 Å below the face, neighbouring atoms move 0.5 Å against each other as the slab relaxes, so it may no longer be a piece of this crystal. So its figures are unreliable, and none is given as a value."], "on_the_method": {"known_error": "None applies, since it gives no value."}}, "run_times": {"this_property": ["The learned potential PET-OMat, first guess at the structure, which DFT may not use (24 atoms): 10 s on 4 vCPUs (AMD EPYC).", "The learned potential PET-OMat, screening and relaxations of candidate slabs, 3 runs (at most 112 atoms): from 54 s (1 face) to 4.3 min (12 faces) on 16 vCPUs (AMD EPYC), summing to 6.9 min.", "r²SCAN relaxation in a fixed cell (48 atoms, 21 k-points, cell with vacuum, 5 steps): 5 s on one H100 GPU.", "r²SCAN relaxation in a fixed cell, 4 runs (cell with vacuum): from 74 s (48 atoms, 21 k-points, 4 steps) to 4.4 min (48 atoms, 24 k-points, 5 steps) on 16 vCPUs (Intel Xeon), summing to 8.7 min.", "r²SCAN single point, 9 runs: from 61 s (24 atoms, 495 k-points) to 2.9 min (48 atoms, 55 k-points, cell with vacuum) on 16 vCPUs (Intel Xeon), summing to 16 min.", "Together these used 8.5 vCPU-hours and 5 s of an H100.", "These runs were for 5 cuts of its faces together."]}}